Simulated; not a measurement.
{"formula": "BaRhSnGe", "space_group": "P4/nmm", "property": "orbital make-up of the electronic states", "method": {"name": "r²SCAN, with Löwdin's projections of the states", "program": "our DFT code", "known_error": "In our tests on 61 crystals, our DFT code and VASP agreed within 0.05 eV on a centre and 1 point on a share nine times in ten, but another choice of orbitals often changes a share by 10 to 60% of itself, and typically moves a centre by 0.1 eV, or by 0.3 for an early metal's d and 0.7 for a metal's p."}, "notes": ["Our DFT code projects the states on free atoms' orbitals, made orthogonal by Löwdin's method, and our own script averages over energy, so counts and shares are approximate.", "A shell's centre is the mean energy of the middle 80% of its filled states, over all its element's atoms, and its marks are the means around their 10% and 90% points. Its count includes its share of the bonds, so a formally empty shell has one too.", "Energies are from the Fermi level, and states are counted down to −12 eV, or −17 for Ba 5p, Sn 5s, Sn 5p, Ge 4s and Ge 4p. A shell may have gaps between its marks, so its centre is a mean and needn't be a level. Weight in a distant band can pull a mark far out, and the centre too.", "Densities of states are of both spins, and are converged to about 5%, except beside narrow peaks and in dips. Those at the Fermi level are averaged over about 0.1 eV, so beside a steep edge they take in its tail.", "The rest of the states lies in shells that aren't named, such as most elements' outer s, or in no orbital, as between the atoms. Most metals' empty p shells aren't projected on, so their neighbours' counts and shares take in part of that weight.", "The empty d shell of Ba is projected on for the shares, and not for the counts.", "The d shell of Ba is wide enough to take in part of the neighbours' states, so its weight at the Fermi level can be too high.", "These states are calculated without spin–orbit coupling, which would split Ba 5p and Sn 5p."], "structure": {"origin_choice": 2, "cell": {"a": 4.218, "c": 12.196}, "sites": [["Ba", "2c", 0.25, 0.25, 0.2431], ["Rh", "2a", 0.75, 0.25, 0], ["Sn", "2b", 0.75, 0.25, 0.5], ["Ge", "2c", 0.25, 0.25, 0.8981]], "relaxed_in": "r²SCAN", "starting_structure": "a calculated one from the Alexandria database"}, "values": {"filled_shells": {"Ba 5p": {"electrons_per_atom": 6.0, "centre_eV": -13.99, "lower_mark_eV": -14.3, "upper_mark_eV": -13.6}, "Rh 4d": {"electrons_per_atom": 8.4, "centre_eV": -2.84, "lower_mark_eV": -4.7, "upper_mark_eV": -1.3}, "Sn 5s": {"electrons_per_atom": 1.5, "centre_eV": -7.02, "lower_mark_eV": -9.6, "upper_mark_eV": -2.9}, "Sn 5p": {"electrons_per_atom": 2.9, "centre_eV": -2.32, "lower_mark_eV": -7.3, "upper_mark_eV": -0.4}, "Ge 4s": {"electrons_per_atom": 1.6, "centre_eV": -8.83, "lower_mark_eV": -9.8, "upper_mark_eV": -4.1}, "Ge 4p": {"electrons_per_atom": 3.1, "centre_eV": -2.99, "lower_mark_eV": -5.0, "upper_mark_eV": -0.9}}, "states_at_the_fermi_level_per_eV_per_atom": 0.38, "mean_states_per_eV_per_atom_in_ranges_from_the_fermi_level": {"−1.5 to 0 eV": 0.55, "−0.3 to 0 eV": 0.31, "0 to 0.3 eV": 0.42, "0 to 1.5 eV": 0.6}, "shares_at_the_fermi_level_percent": {"Sn 5p": 44, "Ba 5d": 21, "Ge 4p": 14, "Rh 4d": 12, "Sn 5s": 4, "the rest": 5}, "states_at_the_fermi_level_per_eV_per_atom_of_its_element": {"Ba 5d": 0.33, "Rh 4d": 0.18, "Sn 5s": 0.058, "Sn 5p": 0.67, "Ge 4s": 0.007, "Ge 4p": 0.22}}, "ground_state": {"method": "r²SCAN", "program": "our DFT code", "energy_above_hull_meV_per_atom": 104, "magnetic_order": "none"}, "notes_on_the_results": {"notes": ["Within 1.5 eV of the Fermi level the density of states, per eV and atom and averaged over about 0.1 eV, is highest (1.17) at the lower end of that range. Within 1.5 eV of the Fermi level it is lowest (0.29) at −0.35 eV."]}, "run_times": {"this_property": ["Our DFT code, r²SCAN single point with density of states, 2 runs (8 atoms, 243 k-points, 1,536-point k-mesh for the density of states): 13 to 25 s each on 16 vCPUs.", "Of these, the runs added for the analysis of the shells (methods run: r²SCAN) used 3.5 vCPU-minutes.", "Of these, the runs added for the analysis of the Fermi level (methods run: r²SCAN) used 6.7 vCPU-minutes.", "A calculation may also rest on runs that weren't added for it."]}}